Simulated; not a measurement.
{"formula": "YCu2O4", "space_group": "I4_1/a", "property": "orbital make-up of the electronic states", "method": {"name": "r²SCAN, with Löwdin's projections of the states", "program": "our DFT code", "known_error": "In our tests on 61 crystals, our DFT code and VASP agreed within 0.05 eV on a centre and 1 point on a share nine times in ten, but another choice of orbitals often changes a share by 10 to 60% of itself, and typically moves a centre by 0.1 eV, or by 0.3 for an early metal's d and 0.7 for a metal's p."}, "notes": ["Our DFT code projects the states on free atoms' orbitals, made orthogonal by Löwdin's method, and our own script averages over energy, so counts and shares are approximate.", "A shell's centre is the mean energy of the middle 80% of its filled states, over all its element's atoms, and its marks are the means around their 10% and 90% points. Its count includes its share of the bonds, so a formally empty shell has one too.", "What a shell has below the lowest energy that is counted, as in the 2s bands of N, O and F, is left out, so its count can be short.", "Energies are from the valence-band top, and states are counted down to −12 eV. A shell may have gaps between its marks, so its centre is a mean and needn't be a level. Weight in a distant band can pull a mark far out, and the centre too.", "The shares of the highest filled and the lowest empty state are means over any states that are degenerate with them. Those within 0.3 eV can differ, since a flatter band nearby can outweigh that state.", "The rest of the states lies in shells that aren't named, such as most elements' outer s, or in no orbital, as between the atoms. Most metals' empty p shells aren't projected on, so their neighbours' counts and shares take in part of that weight.", "The d shell of Y is wide enough to take in part of the neighbours' states, so its weight in the filled states can be too high.", "The remaining notes are on the crystal's structure and ground state.", "r²SCAN can choose the wrong magnetic order, or give one to a crystal that really has none."], "caution": "The crystal's structure or ground state is in some doubt; see the notes after the results.", "structure": {"origin_choice": 2, "cell": {"a": 5.637, "c": 9.561}, "sites": [["Y", "4a", 0, 0.25, 0.125], ["Cu", "8d", 0, 0, 0.5], ["O", "16f", 0.1465, 0.0405, 0.3232]], "relaxed_in": "r²SCAN", "starting_structure": "a calculated one from the Alexandria database"}, "values": {"filled_shells": {"Y 4d": {"electrons_per_atom": 1.1, "centre_eV": -3.85, "lower_mark_eV": -6.1, "upper_mark_eV": -1.5}, "Cu 3d": {"electrons_per_atom": 9.1, "centre_eV": -3.18, "lower_mark_eV": -5.6, "upper_mark_eV": -1.4}, "O 2p": {"electrons_per_atom": 5.0, "centre_eV": -3.52, "lower_mark_eV": -6.0, "upper_mark_eV": -1.3}}, "shares_within_0.3_eV_of_the_valence_band_top_percent": {"O 2p": 54, "Cu 3d": 37, "Y 4d": 3, "the rest": 5}, "shares_within_0.3_eV_of_the_conduction_band_bottom_percent": {"O 2p": 49, "Cu 3d": 41, "Y 4d": 3, "the rest": 6}, "shares_of_the_highest_filled_state_percent": {"O 2p": 59, "Cu 3d": 34, "Y 4d": 3, "the rest": 4}, "shares_of_the_lowest_empty_state_percent": {"O 2p": 47, "Cu 3d": 43, "Y 4d": 2, "the rest": 8}}, "ground_state": {"method": "r²SCAN", "program": "our DFT code", "energy_above_hull_meV_per_atom": 0, "magnetic_order": "antiferromagnetic"}, "notes_on_the_results": {"notes": ["The remaining notes are on the crystal's structure and ground state.", "In its magnetic order, a distortion strains the crystal by up to 1.8% and shifts atoms by up to 0.05 Å, which is averaged out in the structure that is given.", "Without a U, the gap in r²SCAN of a compound with moments on an open d shell can be several times too narrow."]}, "run_times": {"this_property": ["Our DFT code, r²SCAN single point with density of states (14 atoms, 6×6×6 k-mesh, 12×12×12 k-mesh for the density of states, spin-polarised): 1.7 min on 16 vCPUs (AMD EPYC)."]}}